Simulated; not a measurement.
{"formula": "LaAu2Ge2", "space_group": "I4/mmm", "property": "relaxed structure and ground state", "method": {"name": "SCAN", "program": "VASP 6.6.1", "in_general": "The crystal is relaxed with density functional theory in VASP, a plane-wave PAW code, using SCAN, a meta-GGA functional, with spin. DFT starts from a learned potential's guess (PET-MAD or PET-OMat) where that lies near the starting structure, and from the starting structure too where the guess goes far. A few collinear magnetic orders are tried wherever a moment survives, and the relaxation keeps the starting symmetry unless such an order lowers it. All this is at 0 K, for perfectly ordered crystals, without zero-point energy, spin–orbit coupling, a Hubbard U or long-range dispersion forces. VASP gives the energies, forces and stresses, and our own optimiser moves the atoms and the cell, with the stress corrected for the finite cutoff."}, "structure": {"cell": {"a": 4.506, "c": 10.123}, "sites": [["La", "2a", 0, 0, 0], ["Au", "4d", 0, 0.5, 0.25], ["Ge", "4e", 0, 0, 0.3769]], "relaxed_in": "SCAN", "starting_structure": "a calculated one from the Alexandria database", "before_relaxation": {"space_group": "I4/mmm", "cell": {"a": 4.516, "c": 10.514}, "sites": [["La", "2a", 0, 0, 0], ["Au", "4d", 0, 0.5, 0.25], ["Ge", "4e", 0, 0, 0.3815]]}}, "values": {"volume_Å3_per_atom": 20.55, "density_g_per_cm3": 10.96, "formation_energy_eV_per_atom": -0.785, "band_gap_eV": 0.0, "magnetic_order": "none"}, "notes_on_the_results": {"notes": ["Relaxed LaAu₂Ge₂: space group I4/mmm, 5 atoms in the primitive cell, 20.55 Å³ per atom, 10.96 g/cm³", "Neighbours: La has 8 Au at 3.39 Å and 8 Ge at 3.42 Å [2 more Ge at 3.82 Å]. Au has 4 Ge at 2.59 Å, 4 Au at 3.19 Å and 4 La at 3.39 Å. Ge has 1 Ge at 2.49 Å, 4 Au at 2.59 Å and 4 La at 3.42 Å [1 more La at 3.82 Å].", "Formation energy: −0.785 eV per atom, from double hcp La (space group P6_3/mmc), fcc Au (space group Fm-3m) and Ge (space group Fd-3m).", "Magnetism: no moments. No lower state came from starting with parallel spins.", "Band gap (SCAN): none, so it is a metal. The density of states at the Fermi level, averaged over about 0.1 eV, is 0.29 per eV per atom."]}, "run_times": {"this_calculation": ["The learned potential PET-MAD, first guess at the structure, which DFT may not use (5 atoms): 12 s on 4 vCPUs (Intel Xeon).", "VASP, SCAN single point, 4 runs (5 atoms): from 2.4 min (245 k-points, light settings) to 4.8 min (245 k-points, spin-polarised, light settings) on 4 vCPUs (Intel Xeon), summing to 14 min.", "The learned potential PET-OMat, finite-difference Hessian to precondition DFT's relaxation, 3 runs (5 atoms): 7 to 14 s each on 4 vCPUs, summing to 29 s.", "VASP, SCAN relaxation, 3 runs (5 atoms): from 3.8 min (200 k-points, 3 steps) to 8.9 min (432 k-points, 4 steps) on 16 vCPUs, summing to 18 min.", "VASP, SCAN single point with band energies (5 atoms, 432 k-points, bands at 114 k-points): 4.2 min on 16 vCPUs (Intel Xeon).", "Together these used 6.8 vCPU-hours."]}}